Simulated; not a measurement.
{"formula": "Na2SnO3", "space_group": "C2/c", "property": "refractive index and optical absorption", "method": {"name": "r²SCAN by independent particles, moved to HSE06's gap, without excitons, local fields, phonons or spin–orbit coupling", "program": "dft", "known_error": "In our tests on 54 crystals with direct gaps over 1.2 eV, it missed the refractive index measured below the gap by 3% on average, while Abbe numbers were about a quarter too high, and absorption near the edge was often only half the measured."}, "notes": ["The remaining notes are on the crystal's structure and ground state.", "The gap in r²SCAN is typically 20 to 30% too narrow, by our tests."], "values": {"refractive_index_at_long_wavelengths": 1.77, "electronic_permittivity": 3.12, "refractive_index_at_589_nm": 1.8, "refractive_index_at_589_nm_by_polarisation": {"perpendicular to the ab plane": 1.77, "along a": 1.81, "along b": 1.81}, "birefringence_at_long_wavelengths": 0.043, "birefringence_at_589_nm": 0.047, "abbe_number": 35, "onset_of_direct_absorption_at_1_per_μm_eV": 4.56, "onset_above_band_gap_eV": 0.17, "onset_of_direct_absorption_at_10_per_μm_eV": 5.02, "direct_absorption_at_589_nm_per_μm": 0, "efficiency_of_an_ideal_solar_cell_0.5_μm_thick_by_direct_absorption_percent": 0.0}, "structure": {"cell": {"a": 5.53, "b": 9.587, "c": 11.031, "beta": 99.8}, "sites": [["Na", "4c", 0.25, 0.25, 0], ["Na", "4e", 0, 0.5853, 0.25], ["Na", "8f", 0.2369, 0.4212, 0.4998], ["Sn", "4e", 0, 0.2511, 0.25], ["Sn", "4e", 0, 0.9184, 0.25], ["O", "8f", 0.0954, 0.0847, 0.1438], ["O", "8f", 0.1472, 0.4009, 0.1431], ["O", "8f", 0.1488, 0.2304, 0.6444]], "relaxed_in": "r²SCAN", "starting_structure": "a calculated one from the Materials Cloud three-dimensional crystals database, as copied in the data set Massive Atomic Diversity"}, "ground_state": {"method": "r²SCAN", "program": "dft", "energy_above_hull_meV_per_atom": 0, "magnetic_order": "none"}, "notes_on_the_results": {"notes": ["Every transition is moved up by 0.94 eV, which makes the least direct gap 4.43 eV, as in HSE06. The band gap in HSE06 is 4.39 eV, and without phonons nothing is absorbed between the two.", "The transition across r²SCAN's least direct gap, at Γ, is forbidden or nearly so: its Kane energy 2|p|²/m is under 0.01 eV. The first transition at that point whose mean Kane energy is 1 eV or more lies 0.11 eV higher.", "The polarisations' onsets lie close together: their spread, from where one reaches 1 per μm to where all do, is 0.06 eV.", "Up to 11 eV, the mean ε₂, smoothed, has peaks of 1.7 at 6.9 eV and 4.1 at 9.3 eV.", "The onsets share the error of HSE06's gap. In our tests on crystals other than halides to which it gave 4 to 6 eV, HSE06 missed 14 measured band gaps by 0.4 eV on average, nearly always too narrow, and 28 edges of absorption by as much, either way."]}, "run_times": {"this_property": ["HSE06 single point with band energies (24 atoms, 24 k-points, bands at 5 k-points): 41 s on 16 vCPUs (AMD EPYC).", "r²SCAN single point with independent-particle optics, 2 runs (24 atoms, 60 k-points): 24 s (1 k-point for the optics, 36 empty bands) and 13 min (66 empty bands) on 4 vCPUs (AMD EPYC).", "Together these used 66 vCPU-minutes."]}}